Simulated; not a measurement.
{"formula": "CsVMo2O8", "space_group": "P-3m1", "property": "altermagnetism and spin splitting", "method": {"name": "r²SCAN+U (U = 1 eV on V and 2.7 eV on Mo)", "program": "dft", "known_error": "Its classing of a given order agreed with a second analysis for all 137 antiferromagnets in our tests, so it is as sure as the calculated order and structure."}, "notes": ["These values belong to the calculated collinear order, which may well not be the real one, and another order would have others.", "The remaining notes are on the crystal's structure and ground state.", "In our tests on oxides, the gap in r²SCAN with a U missed measured ones by 0.5 eV on average, and was about as often too wide as too narrow.", "r²SCAN+U can choose the wrong magnetic order, or give one to a crystal that really has none."], "structure": {"cell": {"a": 5.716, "c": 8.041}, "sites": [["Cs", "1a", 0, 0, 0], ["V", "1b", 0, 0, 0.5], ["Mo", "2d", "1/3", "2/3", 0.2863], ["O", "2d", "1/3", "2/3", 0.072], ["O", "6i", 0.1625, 0.8375, 0.3554]], "relaxed_in": "r²SCAN+U (U = 1 eV on V and 2.7 eV on Mo)", "starting_structure": "a measured one from the Crystallography Open Database"}, "values": {"is_altermagnet": false, "largest_spin_moment_within_a_sphere_μB": 1.47}, "ground_state": {"method": "r²SCAN+U", "program": "dft", "energy_above_hull_meV_per_atom": 5, "magnetic_order": "antiferromagnetic"}, "notes_on_the_results": {"notes": ["In the calculated order, spins are opposed in 2/3 of the V–V pairs at 5.72 Å and in all at 8.04 Å. The real crystal's pattern can be another.", "It isn't an altermagnet, since a translation takes one spin's atoms to the other's, which makes the two spins' bands the same at every k-point. None of the orders that were searched is one."]}}